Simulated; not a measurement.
{"formula": "Ag3OsCl8", "space_group": "C222", "property": "Mössbauer parameters", "of": {"nucleus": "189Os"}, "method": {"name": "r²SCAN+rVV10", "program": "dft", "known_error": "These runs use the DFT code's usual PAW data, as the ground state did."}, "notes": ["The parameters are for atoms at rest. Velocities are for the γ ray of 36.2 keV. The coupling is eQVzz, for the ground level's tabulated quadrupole moment Q of +860 mb (Stone, IAEA, INDC(NDS)-0833, 2021).", "The hyperfine field rests on the calculated magnetic order, leaves out its orbital and dipolar parts, which can be as large, and isn't given as a value. It has hardly been tested at this nucleus, and may be several times off.", "The isomer shift is against a source of ¹⁸⁹Ir, from the density at the nucleus by a straight line that is fitted to the measured shifts of 5 sites. So few sites, none of them in an alloy, make the known error itself unsure, and three of them are complex ions, which we calculated in salts of our own choice. We haven't compared this nucleus's calculated couplings with measured ones.", "Spin–orbit coupling is left out, which can move the gradients at and beside Os. In our tests it moved some heavy elements' by next to nothing, and Bi's in Bi₂Se₃ by over half.", "The gradients are those of the magnetic state, whose order, uneven filling of the orbitals or slight distortion can give a site a gradient or an asymmetry that the structure's symmetry forbids.", "The gradient at Os depends on how its open d shell is filled, which spin–orbit coupling, left out here, can change. In our tests on four salts of Fe with nearly degenerate d orbitals, the splittings were mostly 1.6 to 3 times too large.", "The remaining notes are on the crystal's structure and ground state.", "The ground state's two gaps alone don't show whether spin–orbit coupling has inverted the bands.", "Without a U, the gap in r²SCAN+rVV10 of a compound with moments on an open d shell can be several times too narrow.", "The magnetic orders were compared without spin–orbit coupling, which is strong on Os, and can change which is lowest.", "r²SCAN+rVV10 can choose the wrong magnetic order, or give one to a crystal that really has none."], "structure": {"cell": {"a": 7.044, "b": 10.63, "c": 7.894}, "sites": [["Ag", "2a", 0, 0, 0], ["Ag", "4k", 0.25, 0.25, 0.7657], ["Os", "2d", 0, 0, 0.5], ["Cl", "4g", 0, 0.2325, 0], ["Cl", "4h", 0, 0.219, 0.5], ["Cl", "8l", 0.2345, -0.0033, 0.7063]], "relaxed_in": "r²SCAN+rVV10", "starting_structure": "a calculated one from the Alexandria database"}, "values": {"sites": {"Os": {"isomer_shift_mm_per_s": 0.71, "quadrupole_coupling_mm_per_s": -4.26, "Vzz_1e21_V_per_m2": -5.98, "asymmetry": 0.17, "Vzz_axis": "along c", "contact_hyperfine_field_T": null}}}, "ground_state": {"method": "r²SCAN+rVV10", "program": "dft", "energy_above_hull_meV_per_atom": 39, "magnetic_order": "antiferromagnetic"}, "notes_on_the_results": {"notes": ["At Os the calculation gives a contact hyperfine field of size 49.8 T.", "By Löwdin's projections in the DFT code, Os's d orbitals hold 6.33 electrons, and dxy + dx²−y² − (dxz + dyz)/2 − dz² is −0.09, with z along the axis of Vzz. These counts move charge from anions to cations, so they compare only between sites with like neighbours, and to about 0.03 electron. A positive imbalance makes Vzz more positive, but uneven p orbitals, which aren't counted, often outweigh it."]}, "run_times": {"this_property": ["r²SCAN+rVV10 single point with electric field gradients (24 atoms, 320 k-points, spin-polarised): 3.9 min on 16 vCPUs (Intel Xeon).", "r²SCAN+rVV10 single point with electric field gradients on a coarser k-mesh as a check (24 atoms, 192 k-points, spin-polarised): 3.5 min on 16 vCPUs (Intel Xeon).", "r²SCAN+rVV10 single point (24 atoms, 192 k-points, spin-polarised): 2.9 min on 16 vCPUs (Intel Xeon).", "Together these used 2.7 vCPU-hours."]}}